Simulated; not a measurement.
{"formula": "FePS3", "space_group": "C2/m", "property": "the band gap in LAK, TASK, mTASK or HLE17, semilocal stand-ins for a hybrid", "method": {"name": "a meta-GGA made for gaps, starting from the crystal as relaxed in r²SCAN+rVV10", "program": "VASP 6.6.1", "settings": {"functional": "TASK"}, "run_in": "TASK", "in_general": "Each meta-GGA is self-consistent on the ground state's structure and magnetic order, without spin–orbit coupling. Against measured gaps, our mean signed errors for s–p semiconductors and for insulators over 4.5 eV were: TASK +0.1 and −0.5 eV, mTASK +0.4 and +0.5, LAK −0.2 and −2.4, HLE17 −0.3 and −1.7, and r²SCAN −0.6 and −2.5. All were low for oxides with empty d shells, and TASK averaged −0.7 in oxides and fluorides. VASP gives the levels, and our own scripts find the band edges. Any check in GPAW calls Libxc through a wrapper of our own for LAK and HLE17, and makes some of its PAW files afresh."}, "values": {"band_gap_in_TASK_in_eV": 0.6, "excess_of_the_least_direct_gap_over_the_band_gap_in_TASK_in_eV": 0}, "structure": {"cell": {"a": 5.864, "b": 10.304, "c": 6.692, "beta": 107.13}, "sites": [["Fe", "4g", 0, 0.1762, 0], ["P", "4i", 0.4473, 0, 0.8291], ["S", "4i", 0.2381, 0, 0.2394], ["S", "8j", 0.2467, 0.3336, 0.2481]], "relaxed_in": "r²SCAN+rVV10", "starting_structure": "a measured one from the Crystallography Open Database"}, "notes_on_the_results": {"notes": ["Band gap in TASK, by VASP, on the structure and in the magnetic order that r²SCAN+rVV10 gave: 0.60 eV, direct. That is in the zone of the magnetic cell, which is twice as large as the crystal's primitive cell and folds its bands.", "Band gap in r²SCAN+rVV10 itself, by our DFT code in the ground state: 0.59 eV, direct.", "Moments within atomic spheres in TASK: Fe 3.58 μB (r²SCAN+rVV10 has 3.43)."]}, "run_times": {"this_calculation": ["VASP, TASK ground state and band-edge search, including its r²SCAN start (20 atoms, 48 k-points, spin-polarised): 1.8 h on 16 vCPUs (Intel Xeon)."]}}